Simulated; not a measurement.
{"formula": "Hg2TaV2S6", "space_group": "P-1", "property": "orbital make-up of the electronic states", "method": {"name": "r²SCAN+rVV10, with Löwdin's projections of the states", "program": "our DFT code", "known_error": "In our tests on 61 crystals, our DFT code and VASP agreed within 0.05 eV on a centre and 1 point on a share nine times in ten, but another choice of orbitals often changes a share by 10 to 60% of itself, and typically moves a centre by 0.1 eV, or by 0.3 for an early metal's d and 0.7 for a metal's p."}, "notes": ["Our DFT code projects the states on free atoms' orbitals, made orthogonal by Löwdin's method, and our own script averages over energy, so counts and shares are approximate.", "A shell's centre is the mean energy of the middle 80% of its filled states, over all its element's atoms, and its marks are the means around their 10% and 90% points. Its count includes its share of the bonds, so a formally empty shell has one too.", "Energies are from the Fermi level, and states are counted down to −17 eV. A shell may have gaps between its marks, so its centre is a mean and needn't be a level. Weight in a distant band can pull a mark far out, and the centre too.", "Densities of states are of both spins, and are converged to about 5%, except beside narrow peaks and in dips. Those at the Fermi level are averaged over about 0.1 eV, so beside a steep edge they take in its tail.", "The rest of the states lies in shells that aren't named, such as most elements' outer s, or in no orbital, as between the atoms. Most metals' empty p shells aren't projected on, so their neighbours' counts and shares take in part of that weight.", "These states are calculated without spin–orbit coupling, which would split Hg 5d and Ta 5d.", "The remaining notes are on the crystal's structure and ground state.", "Without a U, r²SCAN+rVV10 can turn an insulating sulfide or selenide with moments into a metal, as r²SCAN did GaV₄S₈ in our tests, though most such metals had no gap in HSE06 either.", "r²SCAN+rVV10 can give a metal moments that are too large, or that the real one lacks, and can choose the wrong order."], "caution": "The crystal's structure or ground state is in some doubt; see the notes after the results.", "values": {"filled_shells": {"Hg 5d": {"electrons_per_atom": 10.0, "centre_eV": -6.33, "lower_mark_eV": -7.1, "upper_mark_eV": -5.7}, "Ta 5d": {"electrons_per_atom": 3.6, "centre_eV": null, "lower_mark_eV": null, "upper_mark_eV": -1.6}, "V 3d": {"electrons_per_atom": 3.7, "centre_eV": -2.45, "lower_mark_eV": -6.3, "upper_mark_eV": -0.3}, "S 3p": {"electrons_per_atom": 4.6, "centre_eV": -3.56, "lower_mark_eV": -5.6, "upper_mark_eV": -1.5}}, "states_at_the_fermi_level_per_eV_per_atom": 0.33, "mean_states_per_eV_per_atom_in_ranges_from_the_fermi_level": {"−1.5 to 0 eV": 0.41, "−0.3 to 0 eV": 0.3, "0 to 0.3 eV": 0.3, "0 to 1.5 eV": 0.38}, "shares_at_the_fermi_level_percent": {"V 3d": 59, "S 3p": 24, "Ta 5d": 3, "the rest": 14}, "states_at_the_fermi_level_per_eV_per_atom_of_its_element": {"Hg 5d": 0.005, "Ta 5d": 0.096, "V 3d": 1.07, "S 3p": 0.15}}, "structure": {"cell": {"a": 5.753, "b": 5.816, "c": 8.891, "alpha": 101.33, "beta": 93.23, "gamma": 119.25}, "sites": [["Hg", "2i", 0.2533, 0.0053, 0.5038], ["Ta", "1a", 0, 0, 0], ["V", "2i", 0.3514, 0.6559, 0.0006], ["S", "2i", 0.0511, 0.7311, 0.1606], ["S", "2i", 0.2899, 0.9239, 0.8357], ["S", "2i", 0.3899, 0.4154, 0.176]], "relaxed_in": "r²SCAN+rVV10", "starting_structure": "a calculated one from the Alexandria database"}, "ground_state": {"method": "r²SCAN+rVV10", "program": "our DFT code", "energy_above_hull_meV_per_atom": 74, "magnetic_order": "ferromagnetic", "kind_of_order_is_decided_in_this_method": false}, "notes_on_the_results": {"notes": ["Part of Ta 5d lies far down, among the s bands, which pull its lower mark down to −11.3 eV, and can pull its centre too, which comes out at −4.56 eV, so neither is given as a value.", "Within 1.5 eV of the Fermi level the density of states, per eV and atom and averaged over about 0.1 eV, is highest (0.56) at the upper end of that range. Within 1.5 eV of the Fermi level it is lowest (0.27) at +0.15 eV.", "The remaining notes are on the crystal's structure and ground state.", "The crystal's relaxation began in space group C2/m with 11 atoms in the primitive cell, and didn't keep that symmetry.", "The magnetic order is undecided, since the lowest states are too close to rank with confidence."]}, "run_times": {"this_property": ["Our DFT code, r²SCAN+rVV10 single point with density of states (22 atoms, 112 k-points, 672-point k-mesh for the density of states, spin-polarised): 7.6 min on 16 vCPUs (Intel Xeon)."]}}